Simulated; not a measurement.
{"formula": "ZnSb", "space_group": "Pbca", "property": "sound speeds, the Debye temperature, and rough estimates of the thermal conductivity", "method": {"name": "Christoffel's equation for sound, starting from the crystal as relaxed in SCAN", "program": "VASP 6.6.1", "run_in": "SCAN", "by_quantity": ["Debye temperature, longitudinal speed of sound, transverse speed of sound: SCAN, from the elastic constants"], "in_general": "The elastic constants, from strained cells in the ground state's own method, give the speeds and the Debye temperature. Cahill's model gives the conductivity of a glass, and Slack's formula a rough one for the crystal, with no scattering calculated and the anharmonicity guessed from Poisson's ratio. In our test on 51 measured crystals, with r²SCAN's elastic constants, Slack's was typically off by a factor of 2.6, either way. The ground state's own program gives the stresses. Our own scripts fit the elastic constants to them, and apply the published formulas."}, "structure": {"cell": {"a": 6.158, "b": 7.679, "c": 8.09}, "sites": [["Zn", "8c", 0.0372, 0.1029, 0.1263], ["Sb", "8c", 0.1424, 0.584, 0.8903]], "relaxed_in": "SCAN", "starting_structure": "a measured one from the Crystallography Open Database"}, "values": {"longitudinal_sound_speed_of_a_polycrystal_in_km/s": 3.94, "shear_sound_speed_of_a_polycrystal_in_km/s": 2.27, "Debye_mean_of_the_sound_speeds_in_km/s": 2.51, "highest_sound_speed_in_any_direction_in_km/s": 4.12, "lowest_sound_speed_in_any_direction_in_km/s": 1.83, "acoustic_impedance_of_a_polycrystal_in_MRayl": 25.6, "Debye_temperature_from_the_elastic_constants_in_K": 259, "least_lattice_thermal_conductivity_at_300_K_by_Cahill's_model_in_W/(m_K)": 0.54, "lattice_thermal_conductivity_at_300_K_by_Slack's_formula_in_W/(m_K)": 3.5}, "notes_on_the_results": {"notes": ["Sound, from the elastic constants by VASP's SCAN: in a polycrystal 3.94 km/s lengthwise and 2.27 in shear, from a bulk modulus of 56.1 GPa, a shear modulus of 33.4 GPa and a density of 6.50 g/cm³. Its acoustic impedance is 25.6 MRayl.", "The three waves' speeds in km/s are 3.89, 2.57 and 2.38 along a; 4.10, 2.38 and 1.83 along b; 3.94, 2.57 and 1.83 along c. Over all directions they range from 1.83 to 4.12.", "Debye temperature: 259 K, from a mean speed of 2.51 km/s, which is over the single crystal's directions and weights the slowest waves most.", "Cahill's model gives 0.54 W/(m K) at 300 K for the conductivity that its lattice would have as a glass, which is roughly the least that it could have.", "Slack's formula gives 3.5 W/(m K) at 300 K, for 16 atoms in the primitive cell and a Grüneisen parameter of 1.51, which is only guessed from Poisson's ratio, 0.25. No scattering of phonons was calculated."]}, "run_times": {"this_calculation": ["The learned potential PET-OMat, finite-difference Hessian to precondition DFT's relaxation, 7 runs (16 atoms): 11 to 12 s each on 4 vCPUs (AMD EPYC), summing to 83 s.", "VASP, SCAN relaxation in a fixed cell for the elastic constants, 7 runs (16 atoms, 560 k-points): from 42 min (3 steps) to 8.1 h (13 steps) on 32 vCPUs, summing to 25 h.", "VASP, SCAN single point for the elastic constants (16 atoms, 560 k-points): 31 min on 16 vCPUs (Intel Xeon).", "Together these used 814 vCPU-hours."]}}